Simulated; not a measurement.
{"material": "amorphous Hf₄₁Al₃₉Si₂₀ oxynitride with 45% N", "nominal_atomic_percent": {"Al": 15.77, "Hf": 16.58, "N": 26.81, "O": 32.76, "Si": 8.09}, "how_its_cells_were_made": "The learned potential PET-MAD-S 1.6 cooled 6 melts of about 99 atoms (starting temperature 4100 to 4500 K) at 89 to 99 K/ps, with its pressure corrected to DFT's, to 45% of their starting temperature, and then to 300 K in a few ps. VASP, in r²SCAN+rVV10 without spin, then relaxed each glass's atoms and volume at 0 K. Springs kept the hot anions from pairing. So fast a quench leaves more disorder than a real glass has, and the composition may really crystallise or unmix.", "cell": "Number 3 of 6. One cell's values scatter about the glass's.", "atoms_in_the_cell": {"Al": 16, "Hf": 16, "N": 26, "O": 33, "Si": 8}, "structure": {"method": "A learned potential's quench, last relaxed in r²SCAN+rVV10 by our DFT code.", "cubic_cell_side_angstrom": 10.56, "positions_angstrom": {"Al": [[6.77, 0.32, 9.45], [0.17, 7.27, 0.41], [8.88, 3.57, 5.53], [6.74, 8.85, 6.11], [7.81, 10.06, 2.6], [9.86, 1.32, 3.94], [9.46, 9.76, 0.06], [7.15, 7.52, 1.45], [1.53, 5.86, 2.02], [6.92, 2.63, 8.19], [0.95, 1.7, 9.91], [3.46, 5.13, 5.22], [7.04, 2.19, 3.11], [8.69, 8.96, 7.73], [0.34, 3.22, 1.88], [3.56, 9.65, 6.11]], "Hf": [[6.72, 1.2, 5.65], [10.43, 9.5, 5.36], [7.94, 6.43, 9.09], [0.53, 6.09, 6.75], [3.92, 0.76, 8.94], [9.73, 6.03, 3.51], [6.38, 5.58, 3.95], [2.14, 7.81, 4.13], [2.67, 5.53, 9.28], [2.39, 0.63, 3.08], [5.06, 9.73, 3.69], [9.59, 1.07, 7.27], [1.61, 2.73, 6.63], [5.54, 3.69, 10.54], [5.05, 8.14, 9.05], [1.57, 9.1, 8.4]], "N": [[6.85, 7.29, 5.13], [5.78, 2.8, 4.47], [10.39, 9.72, 7.59], [8.32, 5.23, 4.97], [8.19, 10.07, 6.27], [6.65, 0.43, 3.75], [3.68, 9.37, 7.98], [2.96, 6.72, 2.66], [4.49, 6.15, 8.59], [9.24, 3.41, 1.05], [9.14, 7.09, 7.23], [5.33, 10.04, 10.14], [8.07, 2.48, 6.83], [3.86, 4.8, 0.68], [3.37, 2.54, 2.62], [0.52, 4.68, 2.95], [7.12, 5.44, 7.46], [4.17, 7.76, 0.38], [7.38, 2.05, 9.87], [8.54, 2.49, 4.11], [8.08, 5.95, 2.24], [6.17, 8.95, 2.12], [1.55, 3.0, 0.47], [3.74, 10.08, 2.09], [0.21, 1.23, 5.64], [4.19, 2.24, 10.46]], "O": [[9.93, 0.98, 0.04], [3.92, 8.34, 4.83], [3.06, 1.7, 7.4], [0.26, 7.23, 2.19], [5.44, 10.0, 5.87], [2.17, 6.21, 5.52], [5.97, 1.06, 7.95], [2.99, 3.4, 5.16], [4.94, 5.24, 6.08], [6.68, 3.59, 1.85], [1.5, 7.02, 8.32], [3.44, 0.39, 4.73], [0.04, 7.36, 4.94], [6.8, 8.31, 7.84], [2.01, 0.31, 9.58], [7.32, 4.86, 10.33], [5.52, 3.71, 8.4], [10.49, 4.22, 6.19], [1.81, 9.05, 6.19], [8.61, 8.92, 1.35], [0.39, 2.17, 8.29], [4.39, 4.83, 3.72], [6.82, 7.51, 10.27], [1.26, 9.59, 3.74], [1.52, 6.13, 0.28], [5.68, 6.37, 2.14], [0.34, 8.84, 10.22], [7.93, 1.08, 1.68], [1.95, 4.51, 7.74], [9.53, 6.39, 10.14], [0.54, 1.65, 2.73], [9.3, 10.18, 3.71], [8.28, 9.91, 9.28]], "Si": [[4.22, 3.16, 3.93], [7.88, 6.34, 6.21], [8.61, 1.97, 0.47], [4.81, 9.26, 1.03], [4.15, 6.42, 1.49], [5.47, 5.2, 7.6], [3.16, 3.08, 1.01], [8.0, 4.55, 1.26]]}}, "density": {"method": "The volume that VASP's r²SCAN+rVV10 gave after the learned potential's quench.", "known_error": "It was 4% from the measured density (root mean square) in 45 oxide glasses and dense films.", "g_per_cm3": 6.21}, "thermal_conductivity": {"method": "Calculated by the harmonic theory of Allen and Feldman, in r²SCAN+rVV10 without spin, by our plane-wave PAW DFT code. That relaxed the cell's atoms again at its volume, to 0.003 eV/Å, and found its force constants by perturbation theory, at 500 eV and Γ. They were interpolated to 4×4×4 wavevectors, with the long-ranged forces of the Born charges. A mode's diffusivity sums its couplings to the others by the heat flux, and we gave that sum's delta function a Gaussian's standard deviation of 1.4 meV, which is four spacings of the lower half of the modes. The modes have Bose–Einstein statistics, and the structure is frozen at every temperature. Anharmonicity, the long free paths of sound waves, any electrons' heat and a film's interfaces are left out.", "known_error": "It usually reads low, and it failed its check on films. For about 55 bulk oxide glasses at room temperature, it gave a median 0.8 of the measured value, and 0.65 to 1.1 for eight in ten. About a quarter of those were measured as diffusivities, which we multiplied by our own heat capacities. For 19 oxide and nitride films the median was 0.8 too, but that range was 0.5 to 1.6, and it predicted the changes between one laboratory's films no better than assuming none. In–Zn and In–Ga–Zn oxides read 0.45 to 0.75, and no oxide of Hf or Zr could be checked. Other temperatures are nearly unchecked, and the cold values can be much lower still, as Si₃N₄'s was at 100 K.", "at_300_k_w_per_m_k": 0.794, "along_x_y_and_z_at_300_k_w_per_m_k": [0.808, 0.856, 0.718], "by_temperature_w_per_m_k": {"100 K": 0.333, "150 K": 0.492, "200 K": 0.62, "250 K": 0.719, "300 K": 0.794, "400 K": 0.894, "500 K": 0.952, "600 K": 0.989}}, "dielectric_response": {"method": "Perturbation theory in r²SCAN+rVV10 by our DFT code, on a shifted 2×2×2 mesh, with the ions' part from the harmonic modes at Γ. One soft mode can dominate that part in a cell.", "known_error": "These weren't themselves checked against measurements. In 356 oxide cells both constants were a median 2% above those of a method in VASP, whose static constant erred by about 25% against measured oxides. That one was 1.6 to 1.8 times too high for five of nine films with much La or Zr, and only 0.4 to 0.6 of the four highest measured constants, those of Nb₂O₅, SrTa₂O₆, LaLuO₃ and a bismuth borate.", "electronic_dielectric_constant": 4.37, "static_dielectric_constant": 14.6, "mean_born_charges_e": {"Al": 2.87, "Hf": 4.62, "N": -2.7, "O": -2.3, "Si": 3.3}}, "run_times": ["r²SCAN+rVV10 relaxation, perturbation theory with a field and Allen–Feldman sums in our DFT code (99 atoms): 532 s on 16 vCPUs (AMD EPYC)."]}